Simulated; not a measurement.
{"formula": "Fe2ZrO5", "space_group": "Cmcm", "property": "band gap and magnetic moments under pressure", "method": {"name": "r²SCAN+U (U = 2.5 eV on Fe), from cells of slightly less and more volume with the shape and atoms relaxed, at 0 K", "program": "dft", "known_error": "In our tests of r²SCAN on nine mostly stiff crystals without moments, the gap's dE/d ln V was on average 1.0 eV from the measured one and its dE/dP 7 meV per GPa, though a soft crystal's error per GPa can be many times that, and those tests say nothing of a magnet's slopes."}, "notes": ["The remaining notes are on the crystal's structure and ground state.", "In our tests on oxides, the gap in r²SCAN with a U missed measured ones by 0.5 eV on average, and was about as often too wide as too narrow.", "r²SCAN+U can choose the wrong magnetic order, or give one to a crystal that really has none."], "caution": "Some of these results are doubtful; see the notes after them.", "values": {"gap_slope_with_pressure_meV_per_GPa": 7.3, "gap_slope_with_log_volume_eV": -1.22, "least_direct_gap_slope_with_log_volume_eV": -0.45, "log_moment_slope_with_log_volume": 0.11, "hydrostatic_bulk_modulus_GPa": 169}, "structure": {"cell": {"a": 3.797, "b": 10.041, "c": 10.428}, "sites": [["Fe", "8f", 0, 0.1363, 0.0547], ["Zr", "4c", 0, 0.8099, 0.25], ["O", "4c", 0, 0.2308, 0.25], ["O", "8f", 0, 0.045, 0.6159], ["O", "8f", 0, 0.3076, 0.5697]], "relaxed_in": "r²SCAN+U (U = 2.5 eV on Fe)", "starting_structure": "a calculated one from the Open Quantum Materials Database"}, "ground_state": {"method": "r²SCAN+U", "program": "dft", "energy_above_hull_meV_per_atom": 72, "band_gap_eV": 2.65, "magnetic_order": "antiferromagnetic"}, "notes_on_the_results": {"notes": ["With 2% less and more volume (steps of 0.02 in ln V), and the shape and atoms relaxed, in the same magnetic order, the pressure changes by +3.52 and −3.22 GPa, which is a bulk modulus of 169 GPa. Each 1% of volume changes a by 0.26%, b by 0.34% and c by 0.40%.", "The r²SCAN+U gap changes by +21 meV when squeezed and by −28 meV when stretched, so dE/d ln V is −1.22 eV and dE/dP is 7.3 meV per GPa.", "The least direct gap changes by +7 meV when squeezed and by −11 meV when stretched, so its dE/d ln V is −0.45 eV and its dE/dP is 2.7 meV per GPa.", "The integral of the spin density's size, which is 1.17 μB per atom, changes by −0.21% when squeezed and by +0.21% when stretched, so d ln m/d ln V is 0.11.", "A slope of under 1 eV in the volume is within the method's error, so even its sign is unsure.", "The remaining notes are on the crystal's structure and ground state.", "In its magnetic order, a distortion strains the crystal by up to 0.2%, which is averaged out in the structure that is given."]}, "run_times": {"this_property": ["r²SCAN+U relaxation in a fixed cell, 7 runs (32 atoms, 108 k-points, spin-polarised): from 52 s (2 steps) to 1.9 min (6 steps) on 16 vCPUs (AMD EPYC), summing to 9.8 min.", "r²SCAN+U single point with band energies, 3 runs (32 atoms, 108 k-points, bands at 38 k-points, spin-polarised): 44 to 45 s each on 16 vCPUs (AMD EPYC), summing to 2.2 min.", "Together these used 3.2 vCPU-hours."]}}